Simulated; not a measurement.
{"material": "amorphous Si₅₈C₁₉H₁₆O₇ at 2.481 g/cm³", "nominal_atomic_percent": {"C": 19.0, "H": 16.0, "O": 7.0, "Si": 58.0}, "how_its_cells_were_made": "Learned potentials (NEPs) cooled 6 melts of about 114 atoms (starting temperature 3300 to 3500 K) at 7.2 to 29 K/ps, at the stated density. Of several coolings of each, the amorphous one of lowest energy was annealed by the learned potential PET-MAD. The amorphous ones were 2 from NEP89 and 2 from the NEP fitted to PBEsol. VASP, in r²SCAN+rVV10 without spin, then relaxed each glass's atoms at 0 K. Springs hindered gas molecules from forming while it was hot, and O from bonding to C or H. The density is an input. So fast a quench leaves far more dangling bonds than a real film has, and the composition may really crystallise or unmix.", "cell": "Number 4 of 4. One cell's values scatter about the glass's.", "atoms_in_the_cell": {"C": 22, "H": 18, "O": 8, "Si": 66}, "structure": {"method": "A learned potential's quench, last relaxed in r²SCAN+rVV10 by our DFT code.", "cubic_cell_side_angstrom": 11.486, "positions_angstrom": {"C": [[10.7, 4.29, 10.36], [2.08, 2.37, 4.52], [9.37, 2.15, 0.47], [2.65, 1.85, 7.4], [10.3, 5.05, 1.92], [1.71, 11.06, 8.94], [11.16, 6.87, 11.17], [1.53, 11.29, 3.14], [11.39, 2.18, 2.39], [0.65, 11.39, 5.97], [11.26, 2.04, 8.17], [4.56, 9.05, 4.6], [3.01, 2.05, 1.65], [11.05, 10.85, 0.98], [2.0, 3.99, 9.35], [0.92, 4.33, 6.53], [0.81, 1.77, 11.06], [9.73, 11.39, 3.74], [3.67, 11.44, 5.39], [1.57, 4.53, 0.9], [2.7, 10.88, 0.32], [10.42, 2.29, 5.29]], "H": [[5.36, 2.43, 0.22], [5.61, 8.18, 6.98], [6.55, 0.35, 8.44], [6.82, 3.46, 1.36], [4.6, 3.27, 8.79], [4.61, 0.04, 7.97], [4.99, 11.41, 10.5], [6.47, 10.02, 2.27], [6.76, 1.89, 11.42], [2.8, 6.01, 7.61], [8.01, 3.65, 5.41], [6.09, 4.19, 10.85], [3.58, 4.06, 6.17], [5.4, 5.4, 7.66], [5.68, 8.31, 9.1], [0.32, 6.93, 6.22], [0.3, 4.21, 3.93], [7.18, 1.66, 6.41]], "O": [[9.62, 4.19, 7.25], [10.26, 0.25, 9.99], [8.65, 3.27, 3.09], [6.52, 11.34, 4.35], [3.39, 1.7, 10.24], [4.37, 11.29, 2.68], [0.52, 6.24, 8.62], [7.41, 0.93, 2.2]], "Si": [[2.73, 6.27, 4.26], [4.21, 6.85, 1.47], [1.05, 8.02, 10.83], [8.04, 8.7, 5.12], [10.36, 0.35, 5.48], [8.69, 2.56, 4.69], [7.8, 6.82, 10.55], [10.89, 3.26, 6.82], [9.62, 1.39, 8.94], [9.93, 3.25, 1.89], [1.61, 5.22, 8.02], [5.94, 2.51, 6.48], [3.36, 3.02, 3.24], [8.56, 5.44, 6.89], [0.75, 9.37, 8.97], [6.47, 7.21, 0.99], [3.49, 8.2, 3.3], [10.61, 6.06, 3.5], [0.67, 9.39, 5.8], [3.93, 2.71, 0.17], [6.58, 4.47, 7.73], [5.79, 7.99, 5.51], [10.72, 0.86, 11.43], [2.81, 5.09, 2.28], [1.57, 9.39, 2.89], [7.82, 1.12, 0.61], [5.09, 5.86, 4.63], [4.19, 0.94, 6.86], [0.32, 2.76, 4.06], [8.91, 10.33, 6.75], [2.84, 9.59, 8.14], [9.54, 9.65, 0.96], [2.95, 0.25, 1.96], [11.38, 5.21, 0.48], [1.1, 0.76, 7.63], [9.01, 7.19, 8.37], [11.24, 0.29, 2.6], [8.66, 6.46, 4.76], [1.28, 2.66, 1.17], [2.35, 3.21, 6.13], [5.45, 3.49, 4.37], [4.94, 10.85, 4.16], [9.55, 7.32, 0.51], [7.26, 4.55, 10.01], [10.52, 8.84, 7.51], [7.9, 11.25, 8.66], [2.01, 0.52, 4.76], [0.68, 5.79, 5.31], [11.21, 8.37, 3.76], [3.22, 2.75, 8.86], [6.23, 9.51, 0.9], [1.17, 9.81, 0.72], [3.15, 9.65, 5.81], [2.08, 0.51, 10.49], [7.89, 0.6, 3.72], [7.06, 4.0, 2.72], [9.3, 9.6, 3.31], [10.67, 6.02, 9.58], [6.92, 6.26, 3.09], [0.42, 3.04, 9.71], [9.16, 3.22, 10.39], [2.76, 4.68, 10.93], [4.3, 8.57, 9.59], [4.38, 10.24, 11.2], [3.18, 7.01, 10.88], [7.89, 10.52, 11.04]]}}, "density": {"method": "It's an input.", "g_per_cm3": 2.48}, "pressure": {"method": "The static pressure at that density, in r²SCAN+rVV10 by our DFT code.", "known_error": "It was within 1.5 GPa of VASP's in 19 films. It depends on the quench, and isn't a prediction of a deposited film's stress.", "gpa": 1.7}, "thermal_conductivity": {"method": "Calculated by the harmonic theory of Allen and Feldman, in r²SCAN+rVV10 without spin, by our plane-wave PAW DFT code. That relaxed the cell's atoms again at its volume, to 0.003 eV/Å, and found its force constants by perturbation theory, at 500 eV and the k-point (¼, ¼, ¼). They were interpolated to 4×4×4 wavevectors. The long-ranged forces of the Born charges are left out in this cell, where the filled and empty levels at that k-point, which may be a defect's, lie within 0.5 eV, and the levels there are smeared by 0.05 eV. A mode's diffusivity sums its couplings to the others by the heat flux, and we gave that sum's delta function a Gaussian's standard deviation of 1.4 meV, which is four spacings of the lower half of the modes. The modes have Bose–Einstein statistics, and the structure is frozen at every temperature. Anharmonicity, the long free paths of sound waves, any electrons' heat and a film's interfaces are left out.", "known_error": "It failed its check, and can read far too low. For 17 films of silicon nitride, silicon and carbon at room temperature, it gave a median 0.7 of the measured value, and 0.4 to 1.0 for eight in ten. It told them apart no better than one constant does. Hydrogenated silicon came out at a third of the measured value, and a bulk diamond-like carbon at under a tenth. Three carbon films read 0.8 to 1.5 at room temperature, and 0.4 to 0.9 at 100 K.", "cautions": ["Some of these results are doubtful; see the notes after them."], "at_300_k_w_per_m_k": 0.738, "along_x_y_and_z_at_300_k_w_per_m_k": [0.64, 0.708, 0.865], "by_temperature_w_per_m_k": {"100 K": 0.36, "150 K": 0.518, "200 K": 0.622, "250 K": 0.691, "300 K": 0.738, "400 K": 0.795, "500 K": 0.826, "600 K": 0.845}, "notes_on_the_results": {"cautions": ["In this cell, halving or doubling the Gaussian changes the value at 100 K by 13%."]}}, "notes_on_the_results": {"remarks": ["2 of the 6 melts ended with crystallites or stacked layers, and are left out."]}, "run_times": ["r²SCAN+rVV10 relaxation, perturbation theory and Allen–Feldman sums in our DFT code (114 atoms): 676 s on 16 vCPUs (AMD EPYC)."]}